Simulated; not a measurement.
{"formula": "Ti4Ir5Zn", "space_group": "P4/mmm", "property": "Mössbauer parameters", "of": {"nucleus": "193Ir"}, "method": {"name": "r²SCAN", "program": "dft", "known_error": "These runs use's own PAW data, which differ from the ground state's."}, "notes": ["Spin–orbit coupling is left out, which can move the gradients at and beside Ir. In our tests it moved some heavy elements' by next to nothing, and Bi's in Bi₂Se₃ by over half."], "caution": "Some of these results are doubtful; see the notes after them.", "values": {"sites": {"Ir1": {"isomer_shift_mm_per_s": 1.24, "quadrupole_splitting_mm_per_s": 1.2, "Vzz_1e21_V_per_m2": 7.76, "asymmetry": 0, "Vzz_axis": "along c"}, "Ir2": {"isomer_shift_mm_per_s": 1.24, "quadrupole_splitting_mm_per_s": 1.23, "Vzz_1e21_V_per_m2": 7.95, "asymmetry": 0, "Vzz_axis": "along c"}, "Ir3": {"isomer_shift_mm_per_s": 0.48, "quadrupole_splitting_mm_per_s": 0.53, "Vzz_1e21_V_per_m2": 3.47, "asymmetry": 0, "Vzz_axis": "along c"}}, "mean_isomer_shift_mm_per_s": 0.94}, "structure": {"cell": {"a": 2.962, "c": 16.665}, "sites": [["Ti", "2g", 0, 0, 0.1037], ["Ti", "2g", 0, 0, 0.3096], ["Ir", "1c", 0.5, 0.5, 0], ["Ir", "2h", 0.5, 0.5, 0.2081], ["Ir", "2h", 0.5, 0.5, 0.4023], ["Zn", "1b", 0, 0, 0.5]], "relaxed_in": "r²SCAN", "starting_structure": "a calculated one from the Alexandria database"}, "ground_state": {"method": "r²SCAN", "program": "dft", "energy_above_hull_meV_per_atom": 46, "magnetic_order": "none"}, "notes_on_the_results": {"notes": ["The parameters are for atoms at rest. Velocities are for the γ ray of 73 keV. The splitting has the sign of eQVzz, for the ground level's tabulated quadrupole moment Q of +751 mb (Stone, IAEA, INDC(NDS)-0833, 2021). A site's number counts its element's sites in the structure's order.", "At Ir3, a coarser mesh of k-points changes the quadrupole splitting by 0.03 mm/s.", "By Löwdin's projections in the DFT code, Ir1's d orbitals hold 8.01 electrons, and dxy + dx²−y² − (dxz + dyz)/2 − dz² is −0.13, with z along the axis of Vzz; Ir2's d orbitals hold 8.01 electrons, and dxy + dx²−y² − (dxz + dyz)/2 − dz² is −0.10, with z along the axis of Vzz; Ir3's d orbitals hold 8.17 electrons, and dxy + dx²−y² − (dxz + dyz)/2 − dz² is −0.07, with z along the axis of Vzz. These counts move charge from anions to cations, so they compare only between sites with like neighbours, and to about 0.03 electron. A positive imbalance makes Vzz more positive, but uneven p orbitals, which aren't counted, often outweigh it.", "The isomer shift is against Ir metal, from the density at the nucleus by a straight line that is fitted to the measured shifts of 7 sites. So few sites make the known error itself unsure, and five of them are complex ions, which we calculated in salts of our own choice."]}, "run_times": {"this_property": ["r²SCAN single point with electric field gradients (10 atoms, 2,700 k-points): 2.0 min on 4 vCPUs (Intel Xeon).", "r²SCAN single point with electric field gradients on a coarser k-mesh as a check (10 atoms, 1,350 k-points): 33 s on 4 vCPUs (Intel Xeon).", "r²SCAN single point (10 atoms, 576 k-points): 38 s on 4 vCPUs (Intel Xeon).", "Together these used 13 vCPU-minutes."]}}